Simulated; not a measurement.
{"formula": "Mg2TiSiN4", "space_group": "Pmn2_1", "property": "spontaneous polarisation and its reversal", "method": {"name": "r²SCAN, by the Berry phase along a path from a relaxed non-polar structure, at 0 K", "program": "The DFT code, with our own scripts for that structure, the path, the branch and the barrier", "known_error": "In our tests on 22 ferroelectric phases, the polarisation at 0 K was typically 28% from the one measured at finite temperature and usually too high, by half or more in all five with barriers under 5 meV per atom. At worst it was 6.6 times the measured one in SrBi₂Ta₂O₉ and 3.5 times in Sn₂P₂S₆, or 1.9 and 2.3 times other published values, which we took up only after seeing those misses. No measurement tests the barrier or the field."}, "notes": ["The polarisation is the change from the reference, a non-polar structure halfway to the reversed crystal, on the one branch that the Berry phase follows over 7 points of a path from there to the crystal, which are interpolated and not relaxed. It is the charge that this route carries, and one that moves other atoms, or turns whole molecules, can give another size or the opposite sign.", "The reference was relaxed with its symmetry held, and is given with its own axes, origin and order of sites.", "The shifts of the crystal's sites run from the reference to the crystal, and are measured from the mean of the N atoms.", "The reference is the top of the path. Another route could be easier.", "The ideal field comes from the path's steepest slope of the energy against the polarisation, with the whole crystal turning over at once. Real crystals switch at far lower fields, by moving the walls between domains, if they don't break down first.", "Of six far references that were found, DFT was given only the two that a learned potential, PET-OMat, chose after relaxing each itself. No value here is the potential's.", "References were sought only in the crystal's primitive cell. An antipolar order that needs a larger cell wasn't tried, and could lie far lower, even below the crystal.", "The remaining notes are on the crystal's structure and ground state.", "The gap in r²SCAN is typically 20 to 30% too narrow, by our tests."], "caution": "Some of these results are doubtful; see the notes after them.", "structure": {"cell": {"a": 6.384, "b": 5.692, "c": 5.049}, "sites": [["Mg", "4b", 0.2486, 0.1701, 0], ["Ti", "2a", 0, 0.3459, 0.4935], ["Si", "2a", 0, 0.6657, 0.9881], ["N", "2a", 0, 0.3798, 0.1181], ["N", "2a", 0, 0.6489, 0.6422], ["N", "4b", 0.2336, 0.8111, 0.0807]], "relaxed_in": "r²SCAN", "starting_structure": "a calculated one from the Alexandria database"}, "values": {"spontaneous_polarisation_μC_per_cm2": 120, "switching_barrier_upper_bound_meV_per_atom": 105, "polar_well_depth_upper_bound_meV_per_atom": 105, "ideal_switching_field_upper_bound_MV_per_cm": 23.1, "its_components_along_the_axes_μC_per_cm2": {"c": -120}, "quanta_between_branches_μC_per_cm2": {"c": 44.1}, "shifts_along_the_polarisation_Å": {"Mg": 0.53, "Ti": 0.57, "Si": 0.59, "N1": -0.06, "N2": -0.19, "N3": 0.12}, "reference_band_gap_eV": 1.32, "reference_energy_above_the_crystal_meV_per_atom": 105, "reference_structure": {"space_group": "Pmmn", "origin_choice": 2, "cell": {"a": 4.314, "b": 6.681, "c": 5.966}, "sites": [["Mg", "4e", 0.25, 0.5025, 0.1632], ["Ti", "2a", 0.25, 0.25, 0.6503], ["Si", "2b", 0.25, 0.75, 0.6625], ["N", "2a", 0.25, 0.25, 0.3465], ["N", "2b", 0.25, 0.75, 0.3705], ["N", "4e", 0.25, 0.5196, 0.8074]]}}, "ground_state": {"method": "r²SCAN", "program": "dft", "energy_above_hull_meV_per_atom": 94, "magnetic_order": "none"}, "notes_on_the_results": {"notes": ["The path has a gap at every point that was calculated.", "The search went on to far references, which take a large shear, or a shift of over 1.2 Å for some atom or 0.56 Å as a root mean square. Their paths' values are printed only for comparison, since a real crystal may well not switch by so long a route.", "A far one, in space group P-1, lies 199 meV per atom above the crystal. Its unrelaxed path's barrier is 792 meV per atom, and it carries 144 μC/cm².", "A far one, in space group I4/mmm, lies 373 meV per atom above the crystal. It gives no polarisation, since it has no gap, or one under 0.15 eV, in r²SCAN (whose gaps are usually too narrow)."]}, "run_times": {"this_property": ["r²SCAN relaxation, 3 runs (16 atoms): from 8 s (54 k-points, 2 steps) to 17 s (48 k-points, 8 steps) on 4 vCPUs, summing to 38 s.", "r²SCAN relaxation, 3 runs (16 atoms): from 13 s (280 k-points, 6 steps) to 28 s (48 k-points, 14 steps) on 16 vCPUs, summing to 58 s.", "r²SCAN single point, 2 runs (16 atoms): 18 s (576 k-points) and 23 s (240 k-points) on 4 vCPUs (Intel Xeon).", "r²SCAN single point (16 atoms, 280 k-points): 17 s on 16 vCPUs (Intel Xeon).", "r²SCAN single point with band energies, 3 runs (16 atoms): from 5 s (72 k-points, bands at 53 k-points) to 19 s (72 k-points, bands at 197 k-points) on 16 vCPUs (Intel Xeon), summing to 31 s.", "r²SCAN single point with band energies, 2 runs (16 atoms): 8 s (54 k-points, bands at 11 k-points) and 17 s (72 k-points, bands at 15 k-points) on 4 vCPUs (Intel Xeon).", "r²SCAN single point with Berry-phase polarisation, 8 runs (16 atoms): from 23 s to 52 s (both of those: 288 k-points) on 4 vCPUs, summing to 4.0 min.", "r²SCAN single point with Berry-phase polarisation, 10 runs (16 atoms, 294 k-points): 10 to 24 s each on 16 vCPUs, summing to 3.0 min.", "The learned potential PET-OMat, screening of polarisation-switching paths (16 atoms, 6 paths): 39 s on 4 vCPUs (AMD EPYC).", "Together these used 1.7 vCPU-hours."]}}